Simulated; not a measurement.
{"formula": "KB6", "space_group": "Pm-3m", "property": "relaxed structure and ground state", "method": {"name": "revPBE", "program": "dft", "in_general": "The crystal is relaxed with density functional theory in a plane-wave PAW code, using revPBE, a GGA functional, with spin. DFT starts from a learned potential's guess (PET-MAD or PET-OMat) where that lies near the starting structure, and from the starting structure too where the guess goes far. A few collinear magnetic orders are tried wherever a moment survives, and the relaxation keeps the starting symmetry unless such an order lowers it. All this is at 0 K, for perfectly ordered crystals, without zero-point energy, spin–orbit coupling, a Hubbard U or long-range dispersion forces."}, "structure": {"cell": {"a": 4.25}, "sites": [["K", "1a", 0, 0, 0], ["B", "6f", 0.1992, 0.5, 0.5]], "relaxed_in": "revPBE", "starting_structure": "a calculated one from the Materials Project", "before_relaxation": {"space_group": "Pm-3m", "cell": {"a": 4.212}, "sites": [["K", "1a", 0, 0, 0], ["B", "6f", 0.1989, 0.5, 0.5]]}}, "values": {"volume_Å3_per_atom": 10.97, "density_g_per_cm3": 2.25, "formation_energy_eV_per_atom": -0.026, "band_gap_eV": 0.0, "magnetic_order": "none"}, "notes_on_the_results": {"notes": ["Relaxed KB₆: space group Pm-3m, 7 atoms in the primitive cell, 10.97 Å³ per atom, 2.25 g/cm³", "Neighbours: K has 24 B at 3.12 Å. B has 5 B (1 at 1.69 and 4 at 1.81 Å) and 4 K at 3.12 Å.", "Formation energy: −0.026 eV per atom, from bcc K (space group Im-3m) and α-rhombohedral B (space group R-3m).", "Magnetism: no moments survive from a start with parallel spins.", "Band gap (revPBE): none, so it is a metal. The density of states at the Fermi level, averaged over about 0.1 eV, is 0.19 per eV per atom."]}, "run_times": {"this_calculation": ["revPBE single point, 4 runs (7 atoms): from 3 s (500 k-points, light settings) to 5 s (1,024 k-points) on 4 vCPUs (AMD EPYC), summing to 16 s.", "revPBE relaxation (7 atoms, 500 k-points, 6 steps): 5 s on 4 vCPUs (AMD EPYC).", "revPBE single point with band energies (7 atoms, 9×9×9 k-mesh, bands at 118 k-points): 5 s on 4 vCPUs (AMD EPYC).", "Together these used 1.7 vCPU-minutes."]}}